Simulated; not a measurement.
{"formula": "AlSb2Te2BrCl4", "space_group": "C2/c", "property": "spin–orbit splittings at the band edges", "method": {"name": "r²SCAN with spin–orbit coupling", "program": "dft", "known_error": "In our tests on 11 semiconductors with no atom heavier than tellurium, r²SCAN's split-off energies were typically 5% under the measured ones (in Carrier and Wei, arXiv:cond-mat/0403409), while its gaps are usually too narrow, and its spin splittings have had only one test against measurement (Sakano et al., arXiv:1205.3005)."}, "notes": ["The bands, and so the gap, were made self-consistent with spin–orbit coupling, with no atom moved.", "The crystal has an inversion, which with time reversal keeps every level twofold, so no band's spins are split.", "The remaining notes are on the crystal's structure and ground state.", "With spin–orbit coupling a gap in r²SCAN+rVV10 is usually too narrow, so it needn't be nearer the real one than the gap without."], "caution": "The crystal's structure or ground state is in some doubt; see the notes after the results.", "values": {"r²SCAN_gap_without_the_coupling_eV": 0.84, "r²SCAN_gap_with_the_coupling_eV": 0.66, "valence_top_at": "Γ", "conduction_bottom_at": "Γ", "valence_spin_splitting_meV": 0, "valence_spin_splitting_coefficient_α_eV_Å": 0, "conduction_spin_splitting_meV": 0, "conduction_spin_splitting_coefficient_α_eV_Å": 0}, "structure": {"cell": {"a": 21.195, "b": 8.326, "c": 13.257, "beta": 98.77}, "sites": [["Al", "8f", 0.232, 0.1246, 0.1726], ["Sb", "8f", 0.0602, 0.3725, 0.1095], ["Sb", "8f", 0.0649, 0.1222, 0.6089], ["Te", "8f", 0.0714, 0.1266, 0.957], ["Te", "8f", 0.0768, 0.3764, 0.462], ["Br", "4e", 0, 0.1249, 0.25], ["Br", "4e", 0, 0.6248, 0.25], ["Cl", "8f", 0.1675, 0.3698, 0.7759], ["Cl", "8f", 0.1714, 0.1178, 0.2872], ["Cl", "8f", 0.2051, 0.3417, 0.0863], ["Cl", "8f", 0.211, 0.0861, 0.5784]], "relaxed_in": "r²SCAN+rVV10", "starting_structure": "a measured one from the Crystallography Open Database"}, "ground_state": {"method": "r²SCAN+rVV10", "program": "dft", "energy_above_hull_meV_per_atom": 0, "magnetic_order": "none"}, "notes_on_the_results": {"notes": ["Without the coupling, neither edge is a threefold level that lies clear of the other bands, so no split-off energy is given.", "The remaining notes are on the crystal's structure and ground state.", "The ground state's band edges weren't searched for again with spin–orbit coupling, so its gap with that may be too wide.", "At its size, the gap in r²SCAN+rVV10 is typically 20 to 40% too narrow, by our tests, and can be under half the real one."]}, "run_times": {"this_property": ["r²SCAN single point (40 atoms, 9 k-points): 22 s on 4 vCPUs (AMD EPYC).", "r²SCAN single point (40 atoms, 36 k-points): 20 s on 16 vCPUs (AMD EPYC).", "r²SCAN single point with band energies, 2 runs (40 atoms, 24 k-points): 27 s (bands at 23 k-points) and 55 s (bands at 56 k-points) on 16 vCPUs (AMD EPYC).", "r²SCAN+SOC single point with band energies (40 atoms, 15 k-points, with a search for the band edges over many further k-points): 84 s on 16 vCPUs (AMD EPYC).", "Together these used 51 vCPU-minutes."]}}